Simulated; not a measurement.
{"formula": "Cu8Ge", "space_group": "I4/mmm", "property": "electric field gradients and quadrupole couplings", "method": {"name": "r²SCAN", "program": "dft", "known_error": "In our tests on 74 crystals, 83 quadrupole couplings of various elements lay typically 10% from the measured ones, and within 25% four times in five, though small ones can be far off."}, "notes": ["The gradients are for atoms at rest. Vzz is the tensor's principal value of largest size. A coupling is the size of eQVzz/h, for the isotope's tabulated quadrupole moment Q (Stone, IAEA, INDC(NDS)-0833, 2021). A site's number counts its element's sites in the structure's order."], "caution": "Some of these results are doubtful; see the notes after them.", "structure": {"cell": {"a": 7.614, "c": 3.675}, "sites": [["Cu", "8h", 0.3318, 0.3318, 0], ["Cu", "8i", 0.3355, 0, 0], ["Ge", "2a", 0, 0, 0]], "relaxed_in": "r²SCAN", "starting_structure": "a calculated one from the Alexandria database"}, "values": {"sites": {"Cu1": {"Vzz_1e21_V_per_m2": -1.48, "asymmetry": 0.17, "Vzz_axis": "at right angles to c", "isotope": "63Cu", "quadrupole_coupling_size_MHz": 7.85, "highest_NQR_line_MHz": 3.95}, "Cu2": {"Vzz_1e21_V_per_m2": 1.48, "asymmetry": 0.67, "Vzz_axis": "at right angles to c (along its bonds to Cu and Ge)", "isotope": "63Cu", "quadrupole_coupling_size_MHz": 7.87, "highest_NQR_line_MHz": 4.22}, "Ge": {"Vzz_1e21_V_per_m2": -0.64, "asymmetry": 0.0, "isotope": "73Ge", "quadrupole_coupling_size_MHz": 3.02, "highest_NQR_line_MHz": 0.503}}}, "ground_state": {"method": "r²SCAN", "program": "dft", "energy_above_hull_meV_per_atom": 10, "magnetic_order": "none"}, "notes_on_the_results": {"notes": ["At Cu1, a coarser mesh of k-points changes the gradient by 8%.", "By Löwdin's projections, Cu1's d orbitals hold 9.78 electrons, and dxy + dx²−y² − (dxz + dyz)/2 − dz² is −0.03, with z along the axis of Vzz; Cu2's d orbitals hold 9.78 electrons, and dxy + dx²−y² − (dxz + dyz)/2 − dz² is +0.03, with z along the axis of Vzz. These counts move charge from anions to cations, so they compare only between sites with like neighbours, and to about 0.03 electron. A positive imbalance makes Vzz more positive, but uneven p orbitals, which aren't counted, often outweigh it.", "At Ge, a coarser mesh of k-points may change the gradient by up to a quarter, or by 0.04 × 10²¹ V/m² where it is small."]}, "run_times": {"this_property": ["r²SCAN single point with electric field gradients, 2 runs (9 atoms): 12 s (2,187 k-points) and 20 s (3,993 k-points) on 16 vCPUs (AMD EPYC).", "r²SCAN single point (9 atoms, 1,029 k-points): 44 s on 4 vCPUs (Intel Xeon).", "Together these used 11 vCPU-minutes."]}}